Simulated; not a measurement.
{"formula": "BaSrCu4V4O16", "space_group": "I-42d", "property": "refractive index and optical absorption", "method": {"name": "r²SCAN by independent particles, moved to HSE06's gap, without excitons, local fields, phonons or spin–orbit coupling", "program": "dft", "known_error": "We have no test on magnets, and in our tests on 54 other crystals with direct gaps over 1.2 eV, it missed the refractive index measured below the gap by 3% on average."}, "notes": ["The onsets share the error of HSE06's gap. In our tests on nine magnetic oxides of copper, HSE06's gap was always wider than the measured one, by 1.4 eV on average.", "The remaining notes are on the crystal's structure and ground state.", "r²SCAN can choose the wrong magnetic order, or give one to a crystal that really has none."], "caution": "Some of these results are doubtful; see the notes after them.", "structure": {"cell": {"a": 12.767, "c": 8.033}, "sites": [["Ba", "4a", 0, 0, 0], ["Sr", "4b", 0, 0, 0.5], ["Cu", "16e", 0.1598, 0.1749, 0.7563], ["V", "8d", 0.0538, 0.25, 0.125], ["V", "8d", 0.5942, 0.25, 0.125], ["O", "16e", 0.0168, 0.6572, 0.5421], ["O", "16e", 0.0221, 0.6606, 0.0194], ["O", "16e", 0.13, 0.1803, 0.9893], ["O", "16e", 0.1729, 0.6819, 0.7692]], "relaxed_in": "r²SCAN", "starting_structure": "a calculated one from the Materials Project"}, "values": {"refractive_index_at_long_wavelengths": 2.07, "electronic_permittivity": 4.28, "refractive_index_at_589_nm": 2.13, "birefringence_at_long_wavelengths": 0.004, "birefringence_at_589_nm": 0.001, "abbe_number": 24, "onset_of_direct_absorption_at_1_per_μm_eV": 3.57, "onset_above_band_gap_eV": 0.01, "onset_of_direct_absorption_at_10_per_μm_eV": 3.97, "direct_absorption_at_589_nm_per_μm": 0, "efficiency_of_an_ideal_solar_cell_0.5_μm_thick_by_direct_absorption_percent": 0.9}, "ground_state": {"method": "r²SCAN", "program": "dft", "energy_above_hull_meV_per_atom": 8, "magnetic_order": "antiferromagnetic"}, "notes_on_the_results": {"notes": ["Every transition is moved up by 2.26 eV, which makes the least direct gap 3.57 eV, as in HSE06. That is also its band gap, to within 0.02 eV.", "The transition across r²SCAN's least direct gap, at Γ, is weak: its Kane energy 2|p|²/m is 0.01 eV, as a mean over polarisations (0.02 across c and 0.00 along c). That is summed over the 2 transitions within about 0.03 eV of the lowest. No transition at that point up to 3.0 eV higher has a mean Kane energy of 1 eV.", "Up to 11 eV, the mean ε₂, smoothed by 0.1 eV, has peaks of 1.1 at 4.0 eV, 4.2 at 5.9 eV, 6.0 at 7.2 eV and 4.1 at 9.5 eV.", "The shift exceeds the gap that it corrects, so the strength of the absorption near the edge is uncertain. Where that absorption is strong, the index is uncertain too, even at long wavelengths. In a magnet one shift for all transitions is crude, and those within an ion's own shell, which colour many such crystals, are missing.", "The order of its spins splits polarisations that the given structure makes alike, so the spread of the onsets is unsure, and the birefringence may owe something to that order.", "The remaining notes are on the crystal's structure and ground state.", "Without a U, the gap in r²SCAN of a compound with moments on an open d shell can be several times too narrow."]}, "run_times": {"this_property": ["HSE06 single point with band energies (52 atoms, 2×2×2 k-mesh, bands at 2 k-points, spin-polarised): 51 s on 32 vCPUs (AMD EPYC).", "r²SCAN single point with independent-particle optics (52 atoms, 81 k-points, 449 bands, k·p interpolation between the k-points, spin-polarised): 6.3 min on 16 vCPUs (AMD EPYC).", "r²SCAN single point with independent-particle optics (52 atoms, 81 k-points, 1 k-point for the optics, 125 empty bands, spin-polarised): 6.7 min on 16 vCPUs (AMD EPYC).", "Together these used 3.9 vCPU-hours."]}}